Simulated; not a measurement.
{"formula": "C8H20N10Ni", "space_group": "P2_1/c", "property": "effective masses", "method": {"name": "r²SCAN+rVV10 without spin–orbit coupling or phonons, as the bare bands' conductivity masses, averaged over each edge's carriers at 300 K", "program": "The DFT code and BoltzTraP2 26.3.1"}, "notes": ["A carrier's mass is the harmonic mean over directions.", "The distance to the next band is the least at one k-point, among the states within 0.1 eV of the edge.", "A density-of-states mass gives the effective density of states at 300 K, and can lie under the conductivity mass where a band isn't parabolic.", "Values are capped at 50 mₑ. A heavier mass is only rough, and the interpolation's noise can make it far too light.", "Coordinates of k are in the reciprocal axes of the conventional cell.", "The remaining notes are on the crystal's structure and ground state.", "In a crystal of molecules, the gap in r²SCAN+rVV10 was typically 35 to 45% narrower than by G₀W₀ in our tests."], "caution": "Some of these results are doubtful; see the notes after them.", "structure": {"cell": {"a": 6.322, "b": 8.969, "c": 11, "beta": 98.18}, "sites": [["Ni", "2a", 0, 0, 0], ["C", "4e", 0.0353, 0.1079, 0.2457], ["C", "4e", 0.2634, 0.2266, 0.1284], ["C", "4e", 0.443, 0.6763, 0.9694], ["C", "4e", 0.4602, 0.6171, 0.7556], ["N", "4e", 0.0152, 0.594, 0.1374], ["N", "4e", 0.041, 0.5099, 0.3381], ["N", "4e", 0.1729, 0.2196, 0.2317], ["N", "4e", 0.2075, 0.1446, 0.029], ["N", "4e", 0.423, 0.1676, 0.6278], ["H", "4e", 0.0157, 0.1833, 0.4187], ["H", "4e", 0.1112, 0.0797, 0.8022], ["H", "4e", 0.1442, 0.5317, 0.1259], ["H", "4e", 0.2995, 0.1616, 0.9623], ["H", "4e", 0.3255, 0.5869, 0.955], ["H", "4e", 0.3411, 0.699, 0.7159], ["H", "4e", 0.3563, 0.717, 0.4678], ["H", "4e", 0.3777, 0.5145, 0.7724], ["H", "4e", 0.4319, 0.0934, 0.8102], ["H", "4e", 0.4629, 0.161, 0.4401]], "relaxed_in": "r²SCAN+rVV10", "starting_structure": "a measured one from the Crystallography Open Database"}, "values": {"electron_mass_mₑ": "over 50", "electron_masses_by_direction_mₑ": {"at 4° from the normal to the ab plane": 21, "along b": "over 50", "at 4° from a": "over 50"}, "electron_density_of_states_mass_mₑ": 25, "effective_density_of_conduction_states_at_300_K_per_cm3": 3.2e+21, "conduction_bottom_at": "Γ", "distance_to_the_next_conduction_band_eV": 0.0, "hole_mass_mₑ": 14, "hole_masses_by_direction_mₑ": {"along b": 9.1, "along c": 9.4, "normal to the bc plane": "over 50"}, "hole_density_of_states_mass_mₑ": 11, "effective_density_of_valence_states_at_300_K_per_cm3": 9.1e+20, "valence_top_at": "Γ", "distance_to_the_next_valence_band_eV": 0.0}, "ground_state": {"method": "r²SCAN+rVV10", "program": "dft", "energy_above_hull_meV_per_atom": 80, "magnetic_order": "none"}, "notes_on_the_results": {"notes": ["Electrons, whose edge lies at Γ: 20.7 mₑ at 4° from the normal to the ab plane, 150 along b and 280 at 4° from a, with a harmonic mean of 51. Their density-of-states mass, with all bands and valleys, is 25.2 mₑ. Two bands meet at the edge, to within 5 meV.", "Holes, whose edge lies at Γ: 9.09 mₑ along b, 9.36 along c and 330 normal to the bc plane, with a harmonic mean of 13.6. Their density-of-states mass, with all bands and valleys, is 11.0 mₑ. At the edge's own wavevector, the next band lies 0.14 eV lower. Among the states within 0.1 eV of the edge, that vertical distance falls to zero.", "HSE06 puts the conduction bottom at zone-boundary point k = (0.5, 0, 0), so the electrons' masses may differ from these.", "The gap of these bands, 2.59 eV, is well under HSE06's with spin–orbit coupling, 4.62, so their edges may be other states than the real ones, or have other shapes."], "on_the_method": {"known_error": "We have no test on crystals of molecules or on bands as narrow as its electrons' and holes', whose masses depend strongly on the functional, and whose real carriers often hop as small polarons."}}, "run_times": {"this_property": ["r²SCAN+rVV10 single point with band energies, 6 runs (78 atoms, 16 k-points): from 20 s (bands at 22 k-points) to 3.1 min (bands at 320 k-points) on 16 vCPUs (Intel Xeon), summing to 8.3 min.", "BoltzTraP2, band interpolation and Boltzmann transport (78 atoms, 8 bands, 170 irreducible k-points): 4 s on 4 vCPUs (AMD EPYC).", "Together these used 2.2 vCPU-hours."]}}